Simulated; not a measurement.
{"material": "amorphous Ge₃₀Ga₉Te₃₁Se₃₀", "family": "selector and phase-change alloys", "design": {"base": "Ge", "second": "Te", "second_percent": 31, "third": "Se", "third_percent": 30, "fourth": "Ga", "fourth_percent": 9}, "nominal_atomic_percent": {"Ga": 9.0, "Ge": 30.0, "Se": 30.0, "Te": 31.0}, "method": "One cell of this glass, which learned potentials quenched from the melt and DFT then relaxed. One cell's values scatter about the glass's. The melts were cooled under a load, which was chosen to bring six trial glasses near their measured densities. So fast a quench leaves more disorder than a real glass has, and the composition may really crystallise or unmix. VASP then calculated the cells in r²SCAN+rVV10 at one k-point, without spin. A cell counts as relaxed if no force is over 0.15 eV/Å. A learned potential proposes how the ions follow a strain or a field, and directions in which it slides are pinned. That can leave one cell's modulus a fifth too high. The moduli are Voigt's averages, an upper bound. Neighbours are counted within 0.4 Å of the sum of their covalent radii but not across four-membered rings, and their means are over the atoms. The mean bond length averages each kind of bond's median. The formation energy is from the elements' crystals and molecules, whose runs had their own cutoff and k-meshes, with no correction. The electrons' responses are plain r²SCAN's. The spectrum is of independent electrons on a finer mesh, with the empty bands raised by HSE06's shift. Tauc's line is fitted where α is 100,000 to 400,000 per cm. The index is at 1550 nm, from that spectrum alone. The index leaves out the defects' absorption, below the Tauc gap or under 0.25 eV in r²SCAN. A nearly gapless cell's index can be a fifth from the others'.", "check_against_measurements": {"summary": "Against measurements on chalcogenide films and glasses, this method's mean error, and its root-mean-square error in a change, were: density 3% low and 4% (32 cases, and 1 with no value); Young's modulus 14% low and 20% (32 cases); index 7% high and 11% (18 cases); dielectric constant κ 4% high and 24% (8 cases, and 2 with no value); Tauc gap 22% low and 29% (27 cases). Over amorphous materials of all sorts, they were 1% high and 2% for 50 bond lengths, and 1% high and 13% for 53 coordination numbers. Between like materials the Tauc gap did no better than predicting no change. There were too few cases to judge dielectric constant κ. No formation energy or thermal conductivity was compared.", "properties": {"density": {"bar": "met", "least_change_taken_as_resolved": "10%"}, "Young's modulus": {"bar": "missed, with an error in a change of 20%, against a bar of 13% and 44% for predicting no change", "least_change_taken_as_resolved": "22%"}, "refractive index": {"bar": "missed, with an error in a change of 11%, against a bar of 3.5% and 22% for predicting no change", "least_change_taken_as_resolved": "13%"}, "mean bond length": {"bar": "missed, with an error in a change of 2.7% among films, against a bar of 2% and 22% for predicting no change", "least_change_taken_as_resolved": "4%"}, "mean coordination number": {"bar": "missed, with an error in a change of 13% (15% among films), against a bar of 10% and 69% for predicting no change", "least_change_taken_as_resolved": "17%"}}, "failed": {"Tauc gap, between like materials": "an error in a change of 29%, against a bar of 9% and 24% for predicting no change"}}, "atoms_in_the_cell": {"Ga": 8, "Ge": 30, "Se": 30, "Te": 31}, "density_g_per_cm3": 5.027, "youngs_modulus_gpa": 26.216, "mean_coordination": 2.848, "mean_bond_length_angstrom": 2.545, "formation_energy_ev_per_atom": -0.13, "static_dielectric_constant": 18.693, "refractive_index": 3.57, "tauc_gap_ev": 0.841, "bulk_modulus_gpa": 19.731, "shear_modulus_gpa": 10.252, "electronic_dielectric_constant": 10.813, "hse06_gap_between_levels_at_gamma_ev": 0.875, "failures": [], "structure_from_the_learned_potential": {"cubic_cell_side_angstrom": 14.351, "positions_angstrom": {"Ga": [[13.815, 1.964, 1.968], [13.953, 3.656, 8.087], [8.436, 4.43, 3.892], [10.744, 3.352, 1.56], [12.564, 5.852, 14.322], [13.16, 0.095, 8.454], [2.556, 0.626, 3.151], [4.615, 12.566, 5.112]], "Ge": [[1.625, 6.715, 0.292], [5.57, 1.164, 6.731], [7.393, 4.075, 8.442], [10.233, 9.002, 1.522], [5.123, 7.379, 1.834], [5.66, 0.852, 2.648], [9.577, 1.021, 8.442], [8.888, 9.283, 5.727], [9.496, 13.583, 13.287], [3.466, 8.725, 7.702], [10.295, 10.095, 11.979], [0.913, 11.816, 7.436], [3.404, 4.896, 6.282], [0.609, 6.633, 6.459], [1.681, 9.841, 6.294], [6.163, 5.116, 13.554], [12.479, 10.236, 3.776], [12.34, 12.838, 1.312], [12.885, 7.303, 12.339], [3.024, 9.648, 12.981], [4.658, 10.11, 4.822], [3.379, 13.216, 14.047], [10.403, 8.49, 9.303], [0.008, 1.517, 11.691], [0.401, 2.03, 5.434], [2.976, 2.551, 14.263], [8.414, 8.594, 3.365], [8.837, 2.098, 0.808], [9.682, 12.031, 7.138], [3.271, 11.879, 9.611]], "Se": [[0.814, 0.385, 9.644], [11.198, 0.03, 9.905], [2.386, 9.829, 4.066], [6.56, 13.928, 5.19], [0.934, 14.23, 4.703], [1.828, 2.985, 7.165], [7.594, 10.89, 6.918], [14.007, 6.842, 1.598], [12.302, 9.513, 13.167], [8.782, 11.195, 13.4], [11.55, 8.001, 3.397], [1.424, 0.915, 0.961], [13.199, 12.677, 6.81], [4.959, 1.285, 0.014], [0.092, 3.521, 3.654], [13.02, 5.399, 6.73], [3.912, 13.032, 2.753], [5.188, 8.187, 6.137], [11.953, 13.324, 13.412], [2.885, 8.684, 0.959], [8.953, 8.291, 11.199], [6.446, 7.463, 14.159], [7.3, 6.57, 4.012], [12.765, 1.92, 6.816], [12.113, 0.428, 2.683], [10.674, 11.45, 2.462], [13.967, 8.757, 6.411], [1.998, 6.122, 4.668], [11.031, 10.355, 5.988], [3.967, 2.362, 3.83]], "Te": [[3.948, 13.832, 11.248], [6.884, 6.542, 9.109], [9.372, 7.184, 7.236], [9.973, 0.048, 6.049], [3.252, 4.83, 1.226], [1.166, 7.147, 12.121], [6.773, 3.53, 5.962], [7.108, 0.319, 8.998], [2.336, 2.975, 11.844], [8.927, 2.146, 12.569], [4.944, 5.549, 10.969], [10.9, 11.125, 9.535], [9.946, 5.87, 0.635], [12.489, 7.006, 9.777], [0.253, 11.531, 1.651], [5.72, 2.89, 10.055], [3.076, 13.355, 7.32], [6.962, 3.52, 1.892], [2.329, 6.455, 8.496], [10.944, 3.974, 4.048], [4.916, 9.893, 9.559], [12.762, 3.199, 14.22], [0.89, 10.85, 9.849], [8.464, 13.987, 1.39], [6.398, 12.453, 11.729], [9.905, 3.571, 8.902], [5.264, 11.222, 13.938], [8.871, 5.005, 12.537], [6.148, 9.924, 2.692], [13.173, 3.658, 10.511], [1.054, 11.594, 13.318]]}}, "structure_relaxed_by_dft": {"cubic_cell_side_angstrom": 14.411, "positions_angstrom": {"Ga": [[13.898, 1.972, 2.057], [13.993, 3.666, 8.137], [8.422, 4.463, 3.848], [10.758, 3.358, 1.606], [12.549, 5.897, 0.076], [13.231, 0.102, 8.559], [2.599, 0.53, 3.171], [4.698, 12.622, 5.172]], "Ge": [[1.563, 6.733, 0.28], [4.942, 1.544, 6.07], [7.379, 3.995, 8.409], [10.358, 9.139, 1.495], [5.137, 7.417, 1.758], [5.781, 0.847, 2.517], [9.591, 0.937, 8.769], [9.001, 9.309, 5.646], [9.624, 13.762, 13.297], [3.512, 8.796, 7.771], [10.19, 10.129, 11.895], [0.944, 11.868, 7.519], [3.49, 4.954, 6.538], [0.665, 6.636, 6.52], [1.71, 9.898, 6.347], [6.213, 5.167, 13.448], [12.566, 10.398, 3.752], [12.422, 12.938, 1.336], [12.823, 7.233, 12.39], [3.075, 9.63, 12.961], [4.735, 10.173, 4.848], [3.295, 13.128, 14.063], [10.367, 8.43, 9.219], [0.076, 1.551, 11.755], [0.432, 2.027, 5.517], [2.989, 2.558, 14.399], [8.473, 8.651, 3.276], [8.822, 2.163, 0.753], [9.695, 11.952, 7.306], [3.352, 11.879, 9.701]], "Se": [[0.849, 0.382, 9.718], [11.341, 0.022, 10.115], [2.438, 9.928, 4.125], [6.472, 14.153, 5.395], [1.009, 14.284, 4.796], [1.831, 2.988, 7.271], [7.652, 10.797, 7.0], [14.025, 6.998, 1.612], [12.213, 9.522, 13.028], [8.86, 11.346, 13.385], [11.634, 8.154, 3.438], [1.433, 0.9, 1.018], [13.276, 12.714, 6.929], [4.981, 1.298, 0.057], [0.123, 3.527, 3.744], [13.118, 5.399, 6.726], [4.019, 13.062, 2.775], [5.236, 8.259, 6.194], [12.082, 13.473, 13.502], [2.91, 8.677, 0.903], [8.767, 8.427, 11.035], [6.426, 7.527, 14.101], [7.423, 6.66, 4.109], [12.83, 1.882, 6.879], [12.224, 0.407, 2.779], [10.717, 11.578, 2.461], [14.073, 8.754, 6.399], [2.174, 6.144, 4.809], [11.088, 10.455, 6.031], [4.019, 2.371, 3.751]], "Te": [[3.907, 13.866, 11.348], [6.896, 6.515, 9.009], [9.422, 7.136, 7.069], [10.028, 14.327, 6.381], [3.193, 4.845, 1.262], [1.063, 7.064, 12.165], [6.734, 3.628, 5.89], [7.122, 0.218, 9.214], [2.446, 2.911, 11.946], [9.105, 2.262, 12.567], [4.986, 5.614, 10.91], [11.138, 11.067, 9.523], [9.932, 5.908, 0.702], [12.346, 6.849, 9.827], [0.251, 11.588, 1.672], [5.758, 2.765, 10.05], [3.123, 13.374, 7.386], [6.927, 3.599, 1.858], [2.317, 6.554, 8.619], [10.911, 3.992, 4.107], [5.006, 9.893, 9.657], [12.833, 3.233, 14.373], [0.975, 10.811, 9.913], [8.505, 14.088, 1.315], [6.433, 12.663, 11.818], [9.908, 3.519, 8.883], [5.23, 11.187, 13.931], [8.977, 5.12, 12.567], [6.16, 9.94, 2.659], [13.287, 3.696, 10.579], [0.995, 11.541, 13.343]]}}, "run_times": ["melt and quench on a learned NEP in LAMMPS, and an anneal on PET-MAD-S 1.6, 6 runs (96 to 101 atoms): 1,000 to 1,502 s each on 4 vCPUs (AMD EPYC).", "r²SCAN+rVV10 relaxation in VASP, 6 runs (96 to 101 atoms): 448 to 1,164 s each on 16 vCPUs (AMD EPYC).", "r²SCAN response to a field in VASP, 4 runs (96 to 101 atoms): 1,005 to 2,449 s each on 16 vCPUs (AMD EPYC, Intel Xeon).", "r²SCAN+rVV10 force constants in VASP, 4 runs (96 to 101 atoms): 527 to 1,086 s each on 16 vCPUs (AMD EPYC, Intel Xeon).", "r²SCAN+rVV10 elastic constants in VASP, 6 runs (96 to 101 atoms): 688 to 1,196 s each on 16 vCPUs (AMD EPYC).", "HSE06 levels in VASP, 4 runs (96 to 101 atoms): 194 to 256 s each on 16 vCPUs (AMD EPYC).", "r²SCAN optical spectrum in VASP, 4 runs (96 to 101 atoms): 565 to 802 s each on 16 vCPUs (AMD EPYC)."]}